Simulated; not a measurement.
{"formula": "BaAl2Si2O8", "space_group": "P2_1/c", "property": "refractive index and optical absorption", "method": {"name": "r²SCAN by independent particles, moved to HSE06's gap, without excitons, local fields, phonons or spin–orbit coupling", "program": "dft", "known_error": "In our tests on 54 crystals with direct gaps over 1.2 eV, it missed the refractive index measured below the gap by 3% on average, while Abbe numbers were about a quarter too high, and absorption near the edge was often only half the measured."}, "notes": ["The onsets share the error of HSE06's gap. In our tests on 19 crystals other than halides to which it gave over 6 eV, HSE06 missed the measured gap, mostly an edge of absorption, by 0.65 eV on average, and was usually too narrow.", "The remaining notes are on the crystal's structure and ground state.", "The gap in r²SCAN is typically 20 to 30% too narrow, by our tests."], "values": {"refractive_index_at_long_wavelengths": 1.57, "electronic_permittivity": 2.46, "refractive_index_at_589_nm": 1.58, "birefringence_at_long_wavelengths": 0.008, "birefringence_at_589_nm": 0.008, "abbe_number": 74, "onset_of_direct_absorption_at_1_per_μm_eV": 7.71, "onset_above_band_gap_eV": 1.01, "onset_of_direct_absorption_at_10_per_μm_eV": 8.3, "direct_absorption_at_589_nm_per_μm": 0, "efficiency_of_an_ideal_solar_cell_0.5_μm_thick_by_direct_absorption_percent": 0.0}, "measured": ["Measured: refractive index 1.5824 (paracelsian, at 589 nm).", "Measured on BaAl2Si2O8 (celsian, C2/c): size of the birefringence 0.01 (at 589 nm)."], "structure": {"cell": {"a": 8.588, "b": 9.606, "c": 9.078, "beta": 90.17}, "sites": [["Ba", "4e", 0.249, 0.0887, 0.1028], ["Al", "4e", 0.0724, 0.6932, 0.0638], ["Al", "4e", 0.4306, 0.0785, 0.7246], ["Si", "4e", 0.0628, 0.0834, 0.7321], ["Si", "4e", 0.4409, 0.6988, 0.0684], ["O", "4e", 0.0039, 0.5727, 0.1945], ["O", "4e", 0.0456, 0.6364, 0.6315], ["O", "4e", 0.0502, 0.1849, 0.5905], ["O", "4e", 0.2408, 0.0885, 0.794], ["O", "4e", 0.265, 0.6646, 0.0199], ["O", "4e", 0.4404, 0.1846, 0.57], ["O", "4e", 0.4558, 0.6407, 0.6278], ["O", "4e", 0.4993, 0.5903, 0.1962]], "relaxed_in": "r²SCAN", "starting_structure": "a measured one from the Crystallography Open Database"}, "ground_state": {"method": "r²SCAN", "program": "dft", "energy_above_hull_meV_per_atom": 0, "magnetic_order": "none"}, "notes_on_the_results": {"notes": ["Every transition is moved up by 1.13 eV, which makes the least direct gap 6.71 eV, as in HSE06. That is also its band gap, to within 0.02 eV.", "The transition across r²SCAN's least direct gap, at Γ, is forbidden or nearly so: its Kane energy 2|p|²/m is under 0.01 eV. The first transition at that point whose mean Kane energy is 1 eV or more lies 1.03 eV higher.", "Direct absorption that is under 1 per μm, but can still matter in a thick piece, begins at the least direct gap of 6.71 eV.", "Some polarisation reaches 1 per μm at 7.54 eV, and at 7.95 eV all of them do, a spread of 0.41 eV. The first polarisation lies nearly perpendicular to the ab plane and the last nearly perpendicular to the bc plane, 77° apart.", "Up to 14 eV, the mean ε₂, smoothed, has a peak of 2.4 at 10.9 eV."]}, "run_times": {"this_property": ["HSE06 single point with band energies (52 atoms, 8 k-points, bands at 5 k-points): 70 s on 32 vCPUs (AMD EPYC).", "r²SCAN single point with independent-particle optics, 2 runs (52 atoms, 24 k-points): 29 s (1 k-point for the optics, 128 empty bands) and 17 min (189 empty bands) on 16 vCPUs (AMD EPYC).", "Together these used 5.2 vCPU-hours."]}}